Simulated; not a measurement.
{"formula": "Nb2O5", "space_group": "C2/c", "property": "point defect", "of": {"defect": "interstitial Nb"}, "method": {"name": "r²SCAN supercell at one k-point, searched from several starting structures in PBEsol, relaxed in VASP, given its energies by single points in our DFT code, corrected for its size, and set against HSE06's band edges, with VASP's changes of energy in a larger supercell of 168 atoms", "program": "VASP 6.6.1 for the supercells' structures, with our DFT code for their energies, our DFT code for the band edges and the permittivity, and pydefect 0.10.1 for the correction", "known_error": "This sort of defect wasn't checked systematically, but donors' levels deeper than 0.1 eV were 0.4 eV from measured ones on average, and anion vacancies' 0.6 eV; formation energies were 0.5 eV off for Schottky and Frenkel pairs, nearly all in halides, and a like calculation of neutral oxygen vacancies was 0.8 eV off; those tests had no larger supercell. All those tests but the oxygen vacancies' had VASP's energies for the supercells, and not our DFT code's. The cells weren't relaxed again in our DFT code, which would usually change the energies only slightly. A capture's relaxation and emission peak are more sensitive to that."}, "notes": ["Charges from +5 to +1 were calculated, in a supercell of 70 atoms whose images lie 9.7 Å apart. There, at one mean-value k-point, away from Γ, VASP relaxed 31 defect structures with PBEsol, and then, with r²SCAN, the best at each charge that the defect held. A relaxation stops, often at its first step in the second functional, once it is predicted to gain under 4 meV more in the first or 8 meV in the second, and that gain is counted. One that runs out of steps may have up to 50 meV left. The size correction (after Kumagai and Oba) uses a static permittivity of 17 to 58 by axis.", "The remaining notes are on the crystal's structure and ground state.", "In a wide-gap oxide of Ti, V, Nb, Ta, Mo or W, the gap in r²SCAN is typically 0 to 15% below the measured edge of absorption, by our tests."], "caution": "Some of these results are doubtful; see the notes after them.", "structure": {"cell": {"a": 12.795, "b": 4.893, "c": 5.579, "beta": 104.56}, "sites": [["Nb", "8f", 0.1403, 0.2423, 0.251], ["O", "4e", 0, 0.1058, 0.25], ["O", "8f", 0.1099, 0.4453, 0.9733], ["O", "8f", 0.2055, 0.07, 0.6281]], "relaxed_in": "r²SCAN", "starting_structure": "a measured one from the Crystallography Open Database"}, "values": {"host_band_gap_eV": 4.07, "stable_charges": [5, 4, 3, 2, 1, 0], "further_charges_may_be_stable": true, "transition_levels": [{"charges": "+5/+4", "above_valence_band_eV": 3.25, "below_conduction_band_eV": 0.82, "kind": "electron localised at the defect"}, {"charges": "+4/+3", "above_valence_band_eV": null, "below_conduction_band_eV": null}, {"charges": "+3/+2", "above_valence_band_eV": 3.37, "below_conduction_band_eV": 0.7}, {"charges": "+2/+1", "above_valence_band_eV": 3.44, "below_conduction_band_eV": 0.63}, {"charges": "+1/0", "above_valence_band_eV": null, "below_conduction_band_eV": null}], "formation_energy_with_fermi_level_at_valence_band_top_eV": {"+5": -15.0, "+4": -11.75, "+3": -8.44, "+2": -5.08, "+1": -1.64, "0": null}, "formation_energy_with_fermi_level_in_mid_gap_eV": -4.83, "growth_for_these_energies": {"favours_the_defect": "most", "chemical_potentials_from_elements_at_0_K_eV": {"Nb": -2.12}, "in_equilibrium_with": ["solid Nb₁₂O₂₉ from the Materials Project"]}, "opposite_growth": {"chemical_potentials_from_elements_at_0_K_eV": {"Nb": -7.36}, "in_equilibrium_with": ["O₂ gas at 1000 K and 1 bar"], "adds_to_formation_energy_eV": 5.24}, "unpaired_electrons": {"+5": 0, "+4": 1, "+3": 0, "+2": 1, "+1": 0}, "capture_of_a_carrier": {"charge_before": 4, "captures": "hole", "zero_phonon_line_eV": 3.25, "relaxation_energy_eV": 1.13, "mean_phonon_energy_meV": 66, "huang_rhys_factor": 17.0, "classical_barrier_to_nonradiative_capture_eV": 1.0, "emission_peak_if_radiative_eV": 2.12, "emission_width_at_300_K_eV": 0.7}}, "ground_state": {"method": "r²SCAN", "program": "our DFT code", "energy_above_hull_meV_per_atom": 0, "magnetic_order": "none"}, "notes_on_the_results": {"notes": ["Aligned by the mean electrostatic potential, HSE06's valence-band top lies 0.70 eV below r²SCAN's, and its conduction-band bottom 0.35 eV above r²SCAN's, whose gap is 3.02 eV with the supercell's settings. Unless it is said below, a deep level stays put while those edges move, so its depth changes by that edge's shift.", "The formation energies and levels are from single points in our DFT code with r²SCAN, at the same k-point, on the structures that VASP relaxed: the perfect cell's and the defect's at charges of +5, +4, +3, +2 and +1, and also as the trapped electron distorts it. The elements' energies are our DFT code's too, as the chemical potentials are. The structures, the spins, the orbitals that decide which states count, the band masses, the changes in the larger supercell and the relaxation that follows a capture are VASP's. So are r²SCAN's own gap and band edges above, and the energy by which the perfect crystal traps a carrier, which therefore compares only roughly with the energies here.", "With r²SCAN, VASP also relaxed the states that are stable or nearly so in a larger supercell, of 168 atoms whose images lie 12.8 Å apart, and corrected them likewise. That changed their energies by +0.34 eV at +5, +0.29 eV at +4, +0.19 eV at +4 with the electron trapped, +0.24 eV at +3, +0.07 eV at +2 and +0.05 eV at +1. The results include those changes, while the structures, the relaxation that follows a capture and any other state's energy are the first cell's. Counting from the valence-band top, the first cell alone gave (+5/+3) at 3.33 eV; (+3/+1) at 3.50 eV; (+1/0) not settled. A still larger cell might move the formation energy by up to as much again, either way.", "At the level (+5/+4) the electron is localised on a pair of Nb that were 3.13 Å apart. Its energy is taken from the orbital that it fills, in the distorted cell with that orbital empty, since r²SCAN would spread it out, and moves with the conduction-band bottom from r²SCAN to HSE06. The level (+4/+3) isn't settled, since if the localised electron comes out too deep, it comes out too near the conduction band. The crossing (+5/+3) doesn't depend on that, and lies 3.28 eV above the valence-band top. The level (+1/0) isn't settled: at a charge of 0, its electron might trap itself in so polar a crystal, and no distortion that would trap it was calculated. It isn't known whether the defect can turn negative.", "At a charge of +3, it has 6 O at 1.91 to 2.13 Å. At a charge of +2, with one unpaired electron and 65% of the atoms' spin on two Nb, it has 6 O at 1.98 to 2.20 Å. At a charge of +1, it has 6 O at 2.00 to 2.18 Å. At a charge of +5, it has 6 O at 1.89 to 2.18 Å. At a charge of +4 the defect has the localised electron. It is shared by two Nb, which close from 3.13 to 2.91 Å and hold 33% of its orbital each.", "From its element at 0 K, whatever else that would form, it costs 2.12 eV less.", "At a charge of +4 the defect can capture a hole from the valence-band top, which frees 3.25 eV. The atoms then move, by 2.8 amu^½ Å in mass-weighted distance, and give 1.13 eV to phonons, so the emission peaks at 2.12 eV. Of that relaxation, 0.49 eV is the correction for the cell's size, mostly for the ions' polarisation beyond it. The motion and its forces are only those within the cell. By the forces that set off that motion, the phonons' mean energy is 66 meV, and so the Huang–Rhys factor is 17. That makes the band 0.64 eV wide at half its height in the cold, and 0.70 eV at 300 K. The two states' parabolas cross 1.00 eV up, which is the classical barrier to capture without light. Any error in HSE06's gap passes into these energies. Stiff modes rule the phonons' mean energy, so the Huang–Rhys factor is a lower bound. The hole is taken from its band's edge, though by this method it first traps itself in this crystal, by 0.43 eV, which would lower the zero-phonon line by as much. In our tests in GaN, this method's emission peaks were 0.15 to 0.9 eV too low.", "Where Nb has a partly filled d or f shell, its levels are less sure, since r²SCAN misplaces such a shell. At a charge of +5 the correction for the cell's size is 1.8 eV. It takes the charge as a point, and hasn't been tested here at so high a charge, so what rests on that state is less sure than usual.", "These further numbers aren't settled. With a calculated band mass of 1.2 free-electron masses, a hydrogen-like model would bind the electron at a charge of 0 by roughly 0.017 eV.", "These numbers aren't settled, and are only for information. With the Fermi level at the valence-band top, the formation energy came out at 2.42 eV or less at a charge of 0. A bound isn't a run's energy, but that of the next charge with a weakly bound carrier added. Counted from the valence-band top, the runs put the level (+4/+3) at 3.31 eV.", "O₂ is taken as no richer than at 1000 K and 1 bar, and all else is at 0 K. With the Fermi level less than 3.00 eV above the valence-band top its energy is below zero, so it would form until it had pushed the Fermi level back.", "The size correction reaches 1.8 eV in the first supercell, so the energy at a charge of +5 is less sure. The charges +4, +3 and +2 are stable by 0.04 eV at most, which is within this method's error, so they may not all be stable. Each charge's spin was chosen in PBEsol, at a k-point that splits degenerate levels, so a higher one may be the true one. Only its likeliest places were calculated, so a lower one may have been missed. Only the nearest neighbours are listed, so longer bonds may be left out. In such a compound of Nb, HSE06's gap may be too wide as well as too narrow, and the levels' depths err with it. The edges' error also passes into the formation energies of charged states, and of those with a shallow or localised carrier."]}, "run_times": {"this_property": ["Our DFT code, r²SCAN single point, 8 runs: from 4 s (14 atoms, 60 k-points) to 78 s (71 atoms, 1 k-point, spin-polarised, charged cell) on 4 vCPUs, summing to 4.6 min.", "Our DFT code, HSE06 single point with band energies (14 atoms, 36 k-points, bands at 7 k-points): 54 s on 16 vCPUs (AMD EPYC).", "Our DFT code, r²SCAN single point with band energies, 2 runs (14 atoms, 120 k-points): 5 s (bands at 4 k-points) and 21 s (bands at 15 k-points) on 4 vCPUs.", "Our DFT code, r²SCAN DFPT Γ-point phonons, permittivity and Born charges with their ground state (14 atoms, 60 k-points, 60-point k-mesh for the density and further k-points of its own for the field's response): 16 s on 16 vCPUs (AMD EPYC).", "pydefect, finite-size charge corrections, 51 runs: 2 to 5 s each on 4 vCPUs, summing to 2.2 min.", "Its runs, timed or not, include those on the perfect crystal, and any on an element, but not those behind its hull of competing phases."]}}